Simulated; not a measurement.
{"subject": "GaAs with Se on 3.7% of the As sites (8.1×10²⁰ cm⁻³)", "series": ["Dopants on 3.7% of the As sites of GaAs (8.1×10²⁰ cm⁻³)", "Se on As in GaAs"], "host": {"name": "GaAs", "space_group": "F-43m", "conventional_vectors_ang": {"a": [5.668, 0.0, 0.0], "b": [0.0, 5.668, 0.0], "c": [0.0, 0.0, 5.668]}, "about": "Its lattice was relaxed beforehand in our DFT code, with r²SCAN.", "conduction_edge_at": "Γ", "valence_edge_at": "Γ"}, "cell": {"about": "One neutral dopant in a periodic cell with the undoped lattice, so the dopants form an ordered array, all of them substitutional, with no pairs, clusters or compensating defects. It doesn't show whether so much can be dissolved, or how much of it would be active in a real sample. In particular, one neutral dopant can't form a negative DX centre by taking another's electron.", "formula": "Ga27As26Se", "nearest_dopants_apart_ang": 12.0, "vectors_ang": [[0.0, 8.502, 8.502], [8.502, 0.0, 8.502], [8.502, 8.502, 0.0]]}, "structure": {"method": "r²SCAN in VASP 6.6.1 (our patched build), on a k-mesh of 3×3×3, through Γ, with our own optimiser. PBEsol first relaxed 6 starts with no symmetry in a cell of 64 atoms: the dopant on its site, with its neighbours moved out or in, with a bond broken in either of two ways, and shaken. r²SCAN then relaxed the lowest few there, each with the symmetry that it nearly had, and the best once more with no symmetry and a bond stretched. The lowest, and up to three others that might be lower at this concentration, were then relaxed in this cell. A form with less symmetry is taken only if it's lower by about 0.03 eV. In r²SCAN, a dopant whose valence differs from the replaced atom's began with a moment, and unless one is given lost it, or was lower without it. A hybrid's own relaxation, which wasn't run, might trap a carrier that this leaves free.", "site": "As site, beside 4 Ga", "point_group": "-43m", "keeps_the_site's_symmetry": true, "dopant's_move_ang": 0.0, "bonds_ang": ["Ga 2.555", "Ga 2.555", "Ga 2.555", "Ga 2.555"], "the_replaced_atom's_bonds_ang": ["Ga 2.454", "Ga 2.454", "Ga 2.454", "Ga 2.454"], "atoms_near_the_dopant_ang": ["Se 0.000 0.000 0.000", "Ga 1.475 1.475 -1.475", "Ga -1.475 -1.475 -1.475", "Ga 1.475 -1.475 1.475", "Ga -1.475 1.475 1.475", "As 2.840 2.840 0.014", "As -2.840 -2.840 0.014", "As 2.840 0.014 2.840", "As -0.014 -2.840 2.840", "As -2.840 0.015 -2.840", "As -0.014 2.840 -2.840", "As 0.014 2.840 2.840", "As -2.840 -0.014 2.840", "As -2.840 2.840 -0.014", "As 0.014 -2.840 -2.840", "As 2.840 -0.014 -2.840", "As 2.840 -2.840 -0.014"]}, "lattice_strain": {"method": "r²SCAN in VASP 6.6.1 (our patched build): the doped cell's stress, less the undoped cell's and corrected for the plane waves' cutoff and the forces left on its atoms, over the host's stiffness. This is the strain that would free the cell, to first order, averaged over the dopant's orientations. It includes the free carriers' own effect. The bands below are at the undoped lattice, and the gap's further change is the undoped host's under this strain, in r²SCAN.", "known_error": "Against measured lattices, for 17 dopants in Si, Ge, diamond, GaAs, GaSb and two oxides, the median error in the strain over the dopants' density was 0.25 Å³, or 9%, with every sign right, which passed our check. In those oxides, Nb's in SrTiO₃ was 1% too large, and Sn's in In₂O₃ 37% too small. It has no layered host. ", "mean_linear_strain_percent": 0.291, "linear_strain_over_the_dopants'_density_ang3": 3.57, "gap's_further_change_eV": -0.07}, "bands": {"method": "Each method is a self-consistent run in VASP 6.6.1 (our patched build) on the structure above, with a Gaussian smearing of 0.08 eV and no spin–orbit coupling. Our own script unfolds its orbitals by projecting them on the host's Bloch states. A doped cell's band edge is where most of the weight of the host's edge state has gone, so the dopant's own states may lie in the gap beyond it. Where the dopant splits degenerate states, an edge or valley is the mean of those that fold onto one k-point of the cell. Changes are from the same cell with no dopant, and an edge's own shift is against the mean potential at the cores of the host's atoms beyond the dopant's neighbours. A share on an atom is that of the weight within all the atoms' spheres. Carriers count as free where over half of their orbital (or 35%, if that gives a whole number of them) lies on the host's few states nearest the edge, or nearly all on its nearest dozen, and the edge itself holds some. Two filled orbitals that share one such state evenly count as one. The plane waves reach 430 eV, with the PAW files As_GW, Ga_d_GW and Se_GW. The undoped host's Fermi surface for that many carriers comes from fine k-meshes of its primitive cell, in the same method, at 0 K, and gives the rigid bands' values. The unfolded band's shift and slope at 4 pairs of k-points then give the values with the dopant, and those with the same carriers in a uniform background in its place. Those points lie away from the array's Bragg planes, on HSE06's surface for the nearest of 0.5, 1, 2 or 3 carriers in the cell. An ordered array also slows an orbital just by mixing in the host's states that it folds nearby, as a random alloy wouldn't. So the slope is divided by that which the same mixture of up to 14 of the nearest would have in the rigid bands. The Fermi level and the edges keep the array's repulsion between those states, except among nearly level ones, whose mean is taken. The optical mass is ne²/ε₀ωp², with ωp unscreened, so a measured plasma edge lies lower by about √ε∞. It has no enhancement by phonons. None of these functionals has the carriers' dynamical screening, which narrows a real doped crystal's gap, and only the hybrid has part of their exchange. The absorption edge is the lowest vertical transition that the carriers don't block, whether or not it's allowed, with no excitons or band tails. The band that holds no carriers is taken to shift as its edge does.", "known_error": "The masses missed our check against measured plasma energies: for 10 pairs of host and dopant, HSE06's median error was 32%, and the meta-GGAs' 19 to 34%. In HSE06, Mo in In₂O₃ got no mass, and counts as a miss. P in Ge was within 1%, Sn in In₂O₃ about 10% too light, C in GaAs 45% too heavy, and Nb in SrTiO₃ 65% too light. Two labs' masses for Al in ZnO themselves differ by a factor of 1.8. The rise of the absorption edge, or of the Fermi level over the valence edge, missed our check: for 10 donors in oxides and GaN, HSE06's was always above the measured one, by a median of 0.24 eV, or 82%, and the meta-GGAs' by 0.23 to 0.29 eV. It had the right order in 39 of the 41 pairs of one lab's samples that differ by over 0.05 eV. The gap's narrowing by carriers missed our check: for Si in β-Ga₂O₃ and Zn in GaAs, HSE06 gave only about 12% of that inferred from measurements, and the meta-GGAs about 5%. In our tests on F in ZnO and Al in Si, a cutoff of 620 eV with finer grids moved the meta-GGAs' change of gap, Fermi level and mass by at most 1%. For Al in 54 atoms of Si, a finer k-mesh moved HSE06's by 3%, 1% and under 1%. The array's shape matters. For 147 dopants in two shapes of cell, scaled to one concentration, r²SCAN's change of gap differed by a median of 0.012 eV (28% of it), and for one in ten by over 0.04 eV, or more than its own size. Between two shapes of cell, for 120 donors and acceptors in r²SCAN, the dopant's effect on the Fermi level differed by a median of 0.006 eV (2% of its depth), and for one in ten by over 0.04 eV (9%). Its effect on the mass differed by under 4% of the mass for nine in ten. ", "HSE06, a screened hybrid": {"k_mesh": "2×2×2, through Γ", "spin": "It was run without spin.", "outcome": "Each dopant gives 1 free electron to the host's conduction band, or 8.1×10²⁰ cm⁻³.", "undoped_gap_eV": 1.318, "gap_change_eV": -0.116, "conduction_edge": {"shift_eV": -0.199, "weight_kept_percent": 86, "on_the_dopant_percent": 4.5, "split_between": [{"shift_eV": -0.199, "weight_percent": 86}, {"shift_eV": 0.292, "weight_percent": 13}]}, "valence_edge": {"shift_eV": -0.084, "weight_kept_percent": 98, "on_the_dopant_percent": 1.6}, "next_valleys": [{"band": "conduction", "at": "L", "from_the_edge_when_undoped_eV": 0.405, "change_eV": 0.075}], "free_electrons": {"with_the_dopant": {"fermi_level_above_the_conduction_edge_eV": 0.867, "fermi_level_above_the_valence_edge_eV": 2.069, "absorption_edge's_rise_eV": 0.791, "optical_mass_in_electron_masses": 0.209, "unscreened_plasma_energy_eV": 2.31}, "undoped_in_a_uniform_background": {"gap_change_eV": -0.04, "fermi_level_above_the_conduction_edge_eV": 0.777, "absorption_edge's_rise_eV": 0.777, "optical_mass_in_electron_masses": 0.201, "unscreened_plasma_energy_eV": 2.36}, "undoped_with_rigid_bands": {"fermi_level_above_the_conduction_edge_eV": 0.765, "absorption_edge's_rise_eV": 0.805, "optical_mass_in_electron_masses": 0.203, "unscreened_plasma_energy_eV": 2.35, "states_at_the_fermi_level_per_eV_cm3": 5.6e+21}}, "band_at_the_fermi_surface": {"slope_over_the_undoped_band's": 0.97, "at_each_pair_of_k_points": [0.97, 0.97, 0.97, 0.97], "with_only_the_seven_nearest_put_down_to_the_array": 0.95, "with_the_array's_own_slowing": 0.85, "weight_kept_percent": 93, "on_the_dopant_percent": 4.9, "mostly_in_its_shell": "s", "on_the_replaced_atom_when_undoped_percent": 1.4}, "notes": ["The dopant's effect on the Fermi level's depth is uncertain, as another method's note shows."]}, "r²SCAN, a meta-GGA": {"k_mesh": "6×6×6, through Γ", "spin": "It was run without spin.", "outcome": "Each dopant gives 1 free electron to the host's conduction band, or 8.1×10²⁰ cm⁻³.", "gap_change_eV": -0.059, "conduction_edge": {"shift_eV": -0.137, "weight_kept_percent": 89, "on_the_dopant_percent": 3.7, "split_between": [{"shift_eV": -0.137, "weight_percent": 89}, {"shift_eV": 0.341, "weight_percent": 10}]}, "valence_edge": {"shift_eV": -0.078, "weight_kept_percent": 98, "on_the_dopant_percent": 1.7}, "next_valleys": [{"band": "conduction", "at": "L", "from_the_edge_when_undoped_eV": 0.41, "change_eV": 0.05}], "free_electrons": {"with_the_dopant": {"fermi_level_above_the_conduction_edge_eV": 0.845, "fermi_level_above_the_valence_edge_eV": 1.712, "absorption_edge's_rise_eV": 0.825, "optical_mass_in_electron_masses": 0.211, "unscreened_plasma_energy_eV": 2.31}, "undoped_in_a_uniform_background": {"gap_change_eV": -0.005, "fermi_level_above_the_conduction_edge_eV": 0.776, "absorption_edge's_rise_eV": 0.81, "optical_mass_in_electron_masses": 0.203, "unscreened_plasma_energy_eV": 2.35}, "undoped_with_rigid_bands": {"fermi_level_above_the_conduction_edge_eV": 0.783, "absorption_edge's_rise_eV": 0.822, "optical_mass_in_electron_masses": 0.203, "unscreened_plasma_energy_eV": 2.35, "states_at_the_fermi_level_per_eV_cm3": 3.8e+21}, "rigid_bands'_change_with_spin_orbit_coupling": {"fermi_level's_depth_eV": -0.001, "optical_mass_percent": 0}}, "band_at_the_fermi_surface": {"slope_over_the_undoped_band's": 0.96, "at_each_pair_of_k_points": [0.97, 0.96, 0.96, 0.96], "with_only_the_seven_nearest_put_down_to_the_array": 0.95, "with_the_array's_own_slowing": 0.88, "weight_kept_percent": 95, "on_the_dopant_percent": 4.3, "mostly_in_its_shell": "s", "on_the_replaced_atom_when_undoped_percent": 1.4}, "notes": ["The dopant's effect on the Fermi level's depth is uncertain. Against the uniform background it's +0.07 eV by the sampled k-points, but +0.03 eV by the two cells' own k-meshes, of a depth of 0.85 eV."]}, "TASK, a meta-GGA made for band gaps": {"k_mesh": "6×6×6, through Γ", "spin": "It was run without spin.", "outcome": "Each dopant gives 1 free electron to the host's conduction band, or 8.1×10²⁰ cm⁻³.", "gap_change_eV": -0.073, "conduction_edge": {"shift_eV": -0.155, "weight_kept_percent": 85, "on_the_dopant_percent": 4.2, "split_between": [{"shift_eV": -0.155, "weight_percent": 85}, {"shift_eV": 0.266, "weight_percent": 14}]}, "valence_edge": {"shift_eV": -0.082, "weight_kept_percent": 98, "on_the_dopant_percent": 1.6}, "next_valleys": [{"band": "conduction", "at": "L", "from_the_edge_when_undoped_eV": 0.337, "change_eV": 0.059}], "free_electrons": {"with_the_dopant": {"fermi_level_above_the_conduction_edge_eV": 0.76, "fermi_level_above_the_valence_edge_eV": 2.23, "absorption_edge's_rise_eV": 0.733, "optical_mass_in_electron_masses": 0.222, "unscreened_plasma_energy_eV": 2.25}, "undoped_in_a_uniform_background": {"gap_change_eV": -0.015, "fermi_level_above_the_conduction_edge_eV": 0.686, "absorption_edge's_rise_eV": 0.717, "optical_mass_in_electron_masses": 0.212, "unscreened_plasma_energy_eV": 2.3}, "undoped_with_rigid_bands": {"fermi_level_above_the_conduction_edge_eV": 0.693, "absorption_edge's_rise_eV": 0.739, "optical_mass_in_electron_masses": 0.213, "unscreened_plasma_energy_eV": 2.3, "states_at_the_fermi_level_per_eV_cm3": 3.7e+21}}, "band_at_the_fermi_surface": {"slope_over_the_undoped_band's": 0.96, "at_each_pair_of_k_points": [0.98, 0.96, 0.96, 0.96], "with_only_the_seven_nearest_put_down_to_the_array": 0.95, "with_the_array's_own_slowing": 0.87, "weight_kept_percent": 95, "on_the_dopant_percent": 4.3, "mostly_in_its_shell": "s", "on_the_replaced_atom_when_undoped_percent": 1.4}, "notes": ["The dopant's effect on the Fermi level's depth is uncertain. Against the uniform background it's +0.07 eV by the sampled k-points, but +0.03 eV by the two cells' own k-meshes, of a depth of 0.76 eV."]}, "LAK, a meta-GGA made for gaps and bonding": {"k_mesh": "6×6×6, through Γ", "spin": "It was run without spin.", "outcome": "Each dopant gives 1 free electron to the host's conduction band, or 8.1×10²⁰ cm⁻³.", "gap_change_eV": -0.091, "conduction_edge": {"shift_eV": -0.167, "weight_kept_percent": 80, "on_the_dopant_percent": 5.1, "split_between": [{"shift_eV": -0.167, "weight_percent": 80}, {"shift_eV": 0.213, "weight_percent": 19}]}, "valence_edge": {"shift_eV": -0.076, "weight_kept_percent": 98, "on_the_dopant_percent": 1.6}, "next_valleys": [{"band": "conduction", "at": "L", "from_the_edge_when_undoped_eV": 0.272, "change_eV": 0.076}], "free_electrons": {"with_the_dopant": {"fermi_level_above_the_conduction_edge_eV": 0.713, "fermi_level_above_the_valence_edge_eV": 2.034, "absorption_edge's_rise_eV": 0.657, "optical_mass_in_electron_masses": 0.224, "unscreened_plasma_energy_eV": 2.24}, "undoped_in_a_uniform_background": {"gap_change_eV": -0.008, "fermi_level_above_the_conduction_edge_eV": 0.617, "absorption_edge's_rise_eV": 0.644, "optical_mass_in_electron_masses": 0.216, "unscreened_plasma_energy_eV": 2.28}, "undoped_with_rigid_bands": {"fermi_level_above_the_conduction_edge_eV": 0.62, "absorption_edge's_rise_eV": 0.655, "optical_mass_in_electron_masses": 0.216, "unscreened_plasma_energy_eV": 2.28, "states_at_the_fermi_level_per_eV_cm3": 5.5e+21}}, "band_at_the_fermi_surface": {"slope_over_the_undoped_band's": 0.96, "at_each_pair_of_k_points": [0.97, 0.96, 0.96, 0.96], "with_only_the_seven_nearest_put_down_to_the_array": 0.95, "with_the_array's_own_slowing": 0.86, "weight_kept_percent": 94, "on_the_dopant_percent": 4.5, "mostly_in_its_shell": "s", "on_the_replaced_atom_when_undoped_percent": 1.4}, "notes": ["The dopant's effect on the Fermi level's depth is uncertain. Against the uniform background it's +0.10 eV by the sampled k-points, but +0.05 eV by the two cells' own k-meshes, of a depth of 0.71 eV."]}, "agreement": "The methods agree on the number of free carriers. At the undoped lattice the gap narrows in HSE06, r²SCAN, TASK and LAK. Against the rigid bands', the optical mass changes by no more than 8% in HSE06, r²SCAN, TASK and LAK."}, "run_times": ["PBEsol relaxation of a doped cell in VASP, 6 runs (64 atoms): 233 to 436 s each on 8 vCPUs (AMD EPYC, Intel Xeon).", "r²SCAN relaxation of a doped cell in VASP, 3 runs (64 atoms): 1,376 to 3,781 s each on 32 vCPUs (AMD EPYC).", "r²SCAN relaxation of a doped cell in VASP (54 atoms): 955 s on 16 vCPUs (AMD EPYC).", "r²SCAN bands of the doped cell in VASP (54 atoms): 836 s on 32 vCPUs (Intel Xeon).", "r²SCAN stress of the doped cell in VASP (54 atoms): 1,891 s on 32 vCPUs (AMD EPYC).", "r²SCAN stress of the undoped cell in VASP (54 atoms): 2,200 s on 32 vCPUs (AMD EPYC).", "r²SCAN bands of the undoped cell in VASP (54 atoms): 1,350 s on 32 vCPUs (Intel Xeon).", "r²SCAN bands of the undoped cell with carriers in a uniform background in VASP (54 atoms): 1,572 s on 32 vCPUs (AMD EPYC).", "TASK bands of the doped cell in VASP (54 atoms): 1,106 s on 32 vCPUs (AMD EPYC).", "TASK bands of the undoped cell in VASP (54 atoms): 1,395 s on 32 vCPUs (AMD EPYC).", "TASK bands of the undoped cell with carriers in a uniform background in VASP (54 atoms): 851 s on 32 vCPUs (AMD EPYC).", "LAK bands of the doped cell in VASP (54 atoms): 1,172 s on 32 vCPUs (AMD EPYC).", "LAK bands of the undoped cell in VASP (54 atoms): 799 s on 32 vCPUs (Intel Xeon).", "LAK bands of the undoped cell with carriers in a uniform background in VASP (54 atoms): 1,354 s on 32 vCPUs (AMD EPYC).", "HSE06 bands of the doped cell in VASP (54 atoms): 7,394 s on 32 vCPUs (AMD EPYC).", "HSE06 bands of the undoped cell in VASP (54 atoms): 4,885 s on 32 vCPUs (AMD EPYC).", "HSE06 bands of the undoped cell with carriers in a uniform background in VASP (54 atoms): 6,140 s on 32 vCPUs (AMD EPYC)."]}